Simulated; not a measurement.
{"property": "core-level binding energies and their shifts (XPS)", "surface": "β-Si₃N₄(0001) with 6.0 NH₂ and 6.0 NH per nm²", "species": "What this step leaves on the surface.", "step": "First ligand exchange, on β-Si₃N₄(0001) with 6.0 NH₂ and 6.0 NH per nm²: HfBr₄ binds at N–H and loses Br as HBr", "equation": "N–H* + HfBr₄ → N–HfBr₃* + HBr", "notation": "A star marks what is bound to the surface.", "molecules": ["HfBr₄, hafnium tetrabromide", "HBr, hydrogen bromide"], "structure_from": "r²SCAN+rVV10 in our DFT code relaxed it, after a search with a learned potential. In that functional the step's energy is -0.79 eV, where a negative one is downhill. That doesn't show that the step occurs, and the product may have lower forms.", "series": ["Core levels after a step on several surfaces: HfBr₄ binds at X–H and loses Br as HBr, changing the surface", "Core levels after a step on β-Si₃N₄(0001) with 6.0 NH₂ and 6.0 NH per nm²: MBr₄ binds at N–H and loses Br as HBr, changing the central atom M", "Core levels after a step on β-Si₃N₄(0001) with 6.0 NH₂ and 6.0 NH per nm²: HfL₄ binds at N–H and loses L as HL, changing the ligand L"], "slab": "The slab was cut from the bulk crystal, with five atomic planes. Its lowest layers are held at the bulk's places, and their cut bonds are capped with H. Its top was annealed with the learned potential PET-MAD-S 1.6, and r²SCAN+rVV10 then chose among several forms. Here its cell has 45 Si, 69 N, 44 H, Hf and 3 Br in all, on 1.50 nm², which makes 0.67 of the added species per nm². The crystal's own narrow channels run straight through the slab, to its held back.", "definition": "A binding energy is the energy that takes one electron out of that atom's core shell, with the other electrons relaxed and the nuclei held, as in the main line of an X-ray photoelectron spectrum (XPS). It counts from the clean face's vacuum level, with the substrate's own lines held where they are on the clean face, as spectra are aligned in practice. A measured spectrum counts from the sample's Fermi level, and so lies several eV lower, so it's the distances between the lines here, the substrate's included, that compare with one. A shift is this line less the other, so that a positive one is a higher binding energy. Its initial-state part is the change in the depth of the shell's Kohn–Sham level without a hole, and its final-state part is the rest, which is negative where the hole is better screened. Satellites, multiplets and vibrations are left out.", "method": "Plane-wave PAW DFT in VASP 6.6.1, in r²SCAN, HSE06 and PBEsol, all on that one structure, with a cutoff of 450 eV, real-space projectors, Gaussian smearing of 0.05 eV, the Γ point, and the Coulomb kernel cut off across the vacuum. The PAW files are Si_GW, N_GW, H, Hf_sv_GW and Br_GW. Each energy is the difference of two self-consistent total energies, with and without the hole (ΔSCF). The hole is spherical and has no spin, and the rest of the core is frozen. The runs have no spin. The electron leaves the slab. Our own classical correction turns the thin slab, with a hole in every cell, into a thick solid with one hole. It treats the hole as a charge in a layered dielectric (after Komsa and Pasquarello, Phys. Rev. Lett. 110, 095505, 2013), whose permittivity is the slab's own answer to a field in r²SCAN. With a hole the bands' fillings are held, with few or no empty bands, so VASP's warnings of too few bands and of their order are expected. The energy is minimised until a step gains under 3 meV, or for at most 16 steps (twice, if those still gain over 30), in PBEsol from the ground state's orbitals, and then in each other functional from the last one's. That aims at the state which grows out of the ground state, though where the hole pulls an empty level down, electrons can drift into it. Charges are Bader's, from critic2, and count the hole's own. They're only a rough guide to a shift, since a hole makes its atom's basin swell, and the border between two atoms of one element moves easily. So a species' gain of Bader electrons overstates what the hole draws from the slab, most of all where its atom is bonded to the surface. A bond here is a distance within about 0.4 Å of the sum of two covalent radii.", "scale": "The calculation gives only differences, so each functional is made to match one measured line of each element, which no shift depends on: Hf 4f7/2 at 14.2 eV from the Fermi level in hafnium (as given by the X-Ray Data Booklet), with HSE06 made to match r²SCAN on HfCl4 gas instead; Br 3d5/2 at 77.36 eV in HBr gas (as given by Beach, 1985); N 1s at 405.52 eV in NH3 gas (as given by Jana and Herbert, 2023); Si 2p3/2 at 107.1 eV in SiH4 gas (our estimate from the 107.3 eV that Ozaki et al., 2016 give for Si 2p, which we take for the doublet's centre). ", "known_errors": "Our lab check was on OH, water and small molecules on oxides, half of them on TiO₂. r²SCAN missed 14 measured shifts between two lines of one element in one sample by 0.30 eV on average, or 11% of their mean size (HSE06 by 0.31 eV and PBEsol by 0.29 eV), and by 1.1 at most, and had the right sign in 14 of the 14 of 0.2 eV or more. It missed 4 distances between lines of unlike elements by 0.34 eV on average, or 0.16% (HSE06 by 0.26 eV and PBEsol by 0.53 eV), and by 0.5 at most. That met our own marks. It had no case like this one, with such a species on this sort of substrate, so these values' errors may be larger. A transition metal's own line in a compound is less sure: r²SCAN missed 6 measured shifts of Ti, Cr, Fe and Co between gases by 0.45 eV on average, or 18% (HSE06 by 0.30 eV). The scale of Hf is set in a metallic crystal, and carries over to other materials less well. On such scales r²SCAN's binding energies of gases were off from measurements by -0.1 to +0.1 eV for Sn, -1.2 to -0.3 eV for Ti, -1.1 to -0.3 eV for Cr, +0.3 to +0.4 eV for Fe and +0.2 to +0.9 eV for Co (at most 0.3%), and no other element was tested. A distance between such a line and another element's has that error too, and shifts between like compounds should be surer. On the molecules by which we chose the PAW files, r²SCAN's shifts differed on average from those of all-electron PySCF, whose whole core relaxes, by 0.04 eV for Hf (2%; 3 molecules; 0.25 eV in the final-state part alone), 0.08 eV for Br (3%; 4 molecules; 0.01 eV in the final-state part alone), 0.04 eV for N (1%; 8 molecules; 0.02 eV in the final-state part alone) and 0.18 eV for Si (7%; 6 molecules; 0.11 eV in the final-state part alone). In tests on a few insulators and semiconductors, a line moved by 0.03 eV on average and 0.16 at most with the holes twice as far apart, at the same coverage (21 holes, in PBEsol); by 0.03 eV on average and 0.10 at most with a thicker slab (9 holes, in PBEsol); by 0.01 eV on average and 0.08 at most with a finer k-mesh (15 holes, in PBEsol); by 0.03 eV on average and 0.13 at most with a cutoff of 600 eV and exact projectors (9 holes, in r²SCAN). Between our thin slabs of one compound, the distance of the substrate's own lines from each other varies by up to about 0.4 eV (0.7 in SrTiO₃). No shift of a surface species from a free molecule was checked against measurements, and such a one also has the error of the face's vacuum level. The lines are for this coverage, and include the field of the species in the other cells. In three PBEsol tests outside metals, a quarter of the coverage moved a line by 0.14 to 0.37 eV, or 14 to 27% of the species' change to the vacuum level. A line also depends on its structure: bonds 0.02 Å shorter moved one molecule's Hf 4f by 0.22 eV.", "substrate": {"about": "Its own lines are of a hole on one atom near the clean slab's middle, which is only 4 Å under its outermost atoms, moved by their initial-state shifts to the mean of that element's atoms there.", "binding_energy_eV": {"Si 2p3/2": {"r²SCAN": 104.67, "HSE06": 104.68, "PBEsol": 104.55}, "N 1s": {"r²SCAN": 400.42, "HSE06": 400.44, "PBEsol": 400.55}}, "standard_deviation_of_those_atoms'_levels_in_r²SCAN_eV": {"Si": 0.05, "N": 0.1}, "electronic_permittivity_in_the_slab's_middle_in_r²SCAN": 4.1, "change_of_the_vacuum_level_from_the_clean_face's_in_r²SCAN_eV": 1.87}, "lines": [{"line": "Hf 4f7/2", "atom": "Hf1", "which_is": "Hf in Br3Hf, bonded to 3 Br, and to 4 N of the surface", "atoms_like_it_with_itself": 1, "bond_lengths_ang": {"Br": [2.63, 2.64, 2.75], "surface N": [2.09, 2.33, 2.39, 2.54]}, "height_over_the_clean_face's_outermost_heavy_atom_ang": 0.6, "doubt": "Its energy was slow to settle, probably as electrons drifted into a level that the hole pulls down. So every functional's value may include some or all of that transfer, and a measured line may be split, or lie higher. ", "binding_energy_eV": {"r²SCAN": 20.27, "HSE06": 20.26, "PBEsol": 19.87}, "shifts": [{"from": "free HfBr4's Hf bonded to 4 Br", "eV": {"r²SCAN": -3.61, "HSE06": -3.62, "PBEsol": -3.63}, "initial-state_part_in_r²SCAN_eV": -2.46, "final-state_part_in_r²SCAN_eV": -1.15}], "in_r²SCAN": {"bader_charge_without_and_with_the_hole_e": [2.39, 2.32], "species'_gain_of_bader_electrons_with_the_hole": 0.55, "correction_for_the_hole's_images_already_included_eV": 2.2}}, {"line": "Br 3d5/2", "atom": "Br2", "which_is": "Br in Br3Hf, bonded to Hf", "atoms_like_it_with_itself": 3, "bond_lengths_ang": {"Hf": [2.64]}, "hydrogen_bonds": ["accepted from N, 2.74 Å from the H"], "height_over_the_clean_face's_outermost_heavy_atom_ang": 2.1, "binding_energy_eV": {"r²SCAN": 72.04, "HSE06": 72.03, "PBEsol": 72.12}, "shifts": [{"from": "free HfBr4's Br bonded to Hf", "eV": {"r²SCAN": -4.14, "HSE06": -4.17, "PBEsol": -4.07}, "initial-state_part_in_r²SCAN_eV": -3.14, "final-state_part_in_r²SCAN_eV": -1.0}], "in_r²SCAN": {"bader_charge_without_and_with_the_hole_e": [-0.66, 0.07], "species'_gain_of_bader_electrons_with_the_hole": 0.22, "range_of_the_like_atoms'_initial-state_shifts_from_this_one_eV": [-0.32, 0.3], "correction_for_the_hole's_images_already_included_eV": 2.33}}, {"line": "N 1s", "atom": "N3", "which_is": "surface N bonded to 2 H and Si, and to Hf of the species", "atoms_like_it_with_itself": 3, "bond_lengths_ang": {"H": [1.01, 1.02], "Si": [1.74], "species Hf": [2.39]}, "hydrogen_bonds": ["donated to N, 2.22 Å from the H"], "height_over_the_clean_face's_outermost_heavy_atom_ang": 0.0, "binding_energy_eV": {"r²SCAN": 402.2, "HSE06": 402.24, "PBEsol": 402.19}, "shifts": [{"from": "the substrate's own line", "eV": {"r²SCAN": 1.78, "HSE06": 1.8, "PBEsol": 1.64}, "initial-state_part_in_r²SCAN_eV": 1.21, "final-state_part_in_r²SCAN_eV": 0.57}], "in_r²SCAN": {"bader_charge_without_and_with_the_hole_e": [-1.66, -1.46], "range_of_the_like_atoms'_initial-state_shifts_from_this_one_eV": [-0.13, 0.1], "correction_for_the_hole's_images_already_included_eV": 2.13}}, {"line": "N 1s", "atom": "N4", "which_is": "surface N bonded to 2 Si, and to Hf of the species", "atoms_like_it_with_itself": 1, "bond_lengths_ang": {"Si": [1.7, 1.7], "species Hf": [2.09]}, "height_over_the_clean_face's_outermost_heavy_atom_ang": -1.5, "binding_energy_eV": {"r²SCAN": 399.89, "HSE06": 399.93, "PBEsol": 400.08}, "shifts": [{"from": "the substrate's own line", "eV": {"r²SCAN": -0.53, "HSE06": -0.5, "PBEsol": -0.47}, "initial-state_part_in_r²SCAN_eV": -0.32, "final-state_part_in_r²SCAN_eV": -0.21}], "in_r²SCAN": {"bader_charge_without_and_with_the_hole_e": [-2.11, -1.61], "correction_for_the_hole's_images_already_included_eV": 2.04}}], "agreement_of_the_functionals": {"shifts_whose_sign_they_agree_on": 4, "shifts_whose_sign_they_disagree_on": 0, "their_mean_span": "0.08 eV, or 3% of the shifts' mean size"}, "clean_face's_top_atoms'_binding_energies_in_r²SCAN_eV": ["N bonded to 2 H and Si, 0.0 Å deep: 402.16", "N bonded to H and 2 Si, 1.5 Å deep: 400.95", "N bonded to 3 Si, 1.2 Å deep: 400.59", "N bonded to 3 Si, 2.9 Å deep: 400.64"], "structure": {"about": "In Å, with z along the outward normal. The atoms with lines are numbered, and the rest of the species and the slab's nearest atoms follow.", "cell_ang": [[13.158, 0.0, 0.0], [-6.579, 11.395, 0.0], [0.0, 0.0, 21.0]], "atoms": ["Hf1 0.00 0.00 0.00", "Br2 1.91 1.01 1.52", "N3 -0.17 2.31 -0.57", "N4 -0.02 0.24 -2.08", "Br -1.69 1.08 1.88", "Br -0.28 -2.30 1.25", "H -0.77 2.77 0.10", "H 0.76 2.72 -0.55", "Si 0.43 -0.65 -3.46", "Si -0.74 1.78 -2.13", "N 1.93 -1.11 -0.68", "H -2.74 -0.26 0.23", "H -0.52 -4.42 -0.04", "N -2.36 -0.72 -0.60", "H 2.46 -1.16 0.18", "N -2.42 1.59 -1.96", "H 3.65 2.10 -0.30", "H 1.61 -2.07 -0.86", "N -0.23 2.61 -3.54", "N -0.23 -2.25 -3.40", "N 2.15 -0.87 -3.50", "N -0.01 0.17 -4.94", "H -1.89 4.50 -1.31", "H -2.51 -1.72 -0.48", "H 1.46 4.64 -1.41", "N 1.79 3.95 -2.09", "Si -3.04 -0.01 -2.05", "H -3.91 2.48 0.24", "H -1.73 -3.25 -1.36", "N -2.63 -0.86 -3.50"]}, "run_times": ["the ground state of a slab in VASP, in PBEsol and then r²SCAN and then HSE06, with its answer to a field (162 atoms): 2,858 s on 16 vCPUs (AMD EPYC).", "a core hole of a slab in VASP, in PBEsol and then r²SCAN and then HSE06, 4 runs (162 atoms): 772 to 1,437 s each on 16 vCPUs (AMD EPYC, Intel Xeon)."]}